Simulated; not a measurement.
{"formula": "InOBr", "space_group": "Pmmn", "property": "phonon spectrum", "method": {"name": "harmonic phonons by finite displacements in r²SCAN+rVV10", "program": "The DFT code for the forces and phonopy 4.13 for the interpolation, with our own scripts for the force constants and sums", "known_error": "In our tests of r²SCAN on insulators without moments, the highest optical frequency at Γ, without any longitudinal shift, was typically 1.3% from the measured one (91 crystals) and the entropy at 298 K 1.2% (62), with nine in ten within about 6 and 4%, but one soft polar mode was 30% too low."}, "notes": ["The force constants are from frozen waves at 18 distinct wavevectors, on a superlattice that is at least 14 Å across.", "The LO–TO splitting is from Born charges and ε∞ found by perturbation theory with r²SCAN.", "The sums over the modes are given whether or not the crystal survives to each temperature, and leave out anharmonicity and thermal expansion.", "An instability between the calculated wavevectors could be missed, as could a weak one to a uniform strain.", "The Debye temperature is that of a Debye spectrum with the same mean frequency, and can lie far from the usual one, which rests on the sound waves.", "The dispersion's lines are in the reciprocal axes of the conventional cell, and run from Γ up to the wave that doubles the primitive cell. A point with * is interpolated, which is least sure for the lowest branches, and can make a real mode imaginary. At ζ = 0 the longitudinal modes have their shift for that direction.", "Wavevectors q are in the reciprocal axes of the conventional cell.", "The remaining notes are on the crystal's structure and ground state.", "The gap in r²SCAN+rVV10 is typically 20 to 30% too narrow, by our tests."], "structure": {"origin_choice": 2, "cell": {"a": 3.632, "b": 4.054, "c": 8.655}, "sites": [["In", "2a", 0.25, 0.25, 0.1145], ["O", "2b", 0.25, 0.75, 0.0379], ["Br", "2b", 0.25, 0.75, 0.66]], "relaxed_in": "r²SCAN+rVV10", "starting_structure": "a calculated one from the Materials Project"}, "values": {"has_imaginary_modes": false, "highest_frequency_cm-1": 631, "optical_frequencies_at_gamma_cm-1": [50, 53, 78, 115, 130, 148, 158, 199, 240, 279, 336, 427, 438, 484, 631], "frequencies_at_zone_boundary_cm-1": {"q = (0, 0, 1/2)": [19, 21, 30, 39, 58, 70, 121, 123, 146, 158, 215, 239, 279, 336, 427, 484, 490, 631], "q = (1/2, 0, 0)": [28, 28, 90, 90, 123, 123, 133, 133, 178, 178, 213, 213, 355, 355, 440, 440, 568, 568], "q = (1/2, 0, 1/2)": [28, 28, 91, 91, 123, 123, 128, 128, 182, 182, 211, 211, 354, 354, 441, 441, 568, 568], "q = (0, 1/2, 1/2)": [58, 58, 67, 67, 86, 86, 135, 135, 186, 186, 239, 239, 357, 357, 365, 365, 609, 609], "q = (1/2, 1/2, 1/2)": [62, 62, 108, 108, 121, 121, 170, 170, 181, 181, 243, 243, 281, 281, 363, 363, 602, 602], "q = (1/2, 1/2, 0)": [62, 62, 108, 108, 121, 121, 168, 168, 181, 181, 244, 244, 281, 281, 362, 362, 602, 602], "q = (0, 1/2, 0)": [66, 66, 67, 67, 81, 81, 135, 135, 185, 185, 240, 240, 358, 358, 365, 365, 608, 608]}, "dispersion_cm-1": {"(ζ, 0, 0)": {"ζ = 0": [0, 0, 0, 50, 53, 78, 129, 130, 148, 158, 199, 240, 336, 393, 427, 438, 484, 631], "ζ = 1/8*": [20, 28, 48, 53, 57, 95, 121, 148, 154, 156, 199, 229, 334, 405, 421, 435, 491, 627], "ζ = 1/4": [34, 41, 47, 78, 90, 119, 123, 149, 164, 173, 205, 206, 335, 399, 424, 438, 511, 614], "ζ = 3/8*": [29, 33, 73, 95, 103, 127, 137, 138, 174, 182, 200, 214, 342, 375, 436, 440, 538, 594], "ζ = 1/2": [28, 28, 90, 90, 123, 123, 133, 133, 178, 178, 213, 213, 355, 355, 440, 440, 568, 568]}, "(0, ζ, 0)": {"ζ = 0": [0, 0, 0, 50, 61, 78, 115, 130, 148, 158, 199, 240, 279, 336, 427, 438, 592, 631], "ζ = 1/8*": [15, 28, 40, 54, 72, 78, 116, 134, 147, 169, 201, 239, 286, 333, 423, 430, 595, 629], "ζ = 1/4": [35, 48, 56, 63, 75, 92, 122, 144, 152, 183, 213, 236, 307, 330, 410, 411, 601, 622], "ζ = 3/8*": [55, 60, 64, 71, 72, 91, 128, 140, 176, 186, 232, 236, 336, 338, 384, 391, 605, 614], "ζ = 1/2": [66, 66, 67, 67, 81, 81, 135, 135, 185, 185, 240, 240, 358, 358, 365, 365, 608, 608]}, "(0, 0, ζ)": {"ζ = 0": [0, 0, 0, 50, 53, 78, 115, 130, 148, 158, 212, 240, 279, 336, 427, 484, 491, 631], "ζ = 1/8*": [6, 8, 11, 48, 54, 77, 116, 129, 148, 158, 213, 240, 279, 336, 427, 484, 490, 631], "ζ = 1/4*": [12, 14, 21, 44, 56, 74, 118, 127, 147, 158, 213, 240, 279, 336, 427, 484, 490, 631], "ζ = 3/8*": [17, 19, 28, 41, 58, 71, 120, 124, 146, 158, 214, 239, 279, 336, 427, 484, 490, 631], "ζ = 1/2": [19, 21, 30, 39, 58, 70, 121, 123, 146, 158, 215, 239, 279, 336, 427, 484, 490, 631]}}, "density_of_states": {"bin_width_cm-1": 40, "percent_of_modes": [4, 15, 14, 11, 12, 11, 0, 3, 8, 6, 5, 1, 0, 1, 4, 6]}, "mean_frequency_cm-1": 233, "mean_frequency_by_element_cm-1": {"In": 161, "O": 426, "Br": 111}, "debye_temperature_of_the_mean_frequency_K": 446, "widest_gap_cm-1": 35, "branch_groups": [{"branches": 12, "range_cm-1": [0, 244], "kinetic_energy_percent": {"Br": 50, "In": 48}}, {"branches": 6, "range_cm-1": [279, 631], "kinetic_energy_percent": {"O": 95}}], "zero_point_energy_meV_per_atom": 43.3, "vibrational_free_energy_meV_per_atom": {"50 K": 42, "100 K": 38, "200 K": 20, "298 K": -7, "600 K": -132, "1000 K": -355}, "vibrational_entropy_J_per_K_mol_atoms": {"50 K": 4.5, "100 K": 11.5, "200 K": 22.8, "298 K": 31.0, "600 K": 47.2, "1000 K": 59.6}, "isochoric_heat_capacity_J_per_K_mol_atoms": {"50 K": 7.1, "100 K": 13.2, "200 K": 19.2, "298 K": 21.8, "600 K": 24.0, "1000 K": 24.6}, "isochoric_specific_heat_at_298_K_J_per_g_K": 0.31, "mean_on_site_force_constant_N_per_m": {"In": 223, "O": 187, "Br": 75}, "rms_displacement_along_one_axis_at_298_K_Å": {"In": 0.089, "O": 0.094, "Br": 0.143}, "rms_displacement_along_one_axis_at_0_K_Å": {"In": 0.035, "O": 0.055, "Br": 0.052}, "rms_displacement_by_axis_at_298_K_Å": {"In": {"a": 0.078, "b": 0.074, "c": 0.11}, "O": {"a": 0.086, "b": 0.075, "c": 0.117}, "Br": {"a": 0.099, "b": 0.2, "c": 0.108}}}, "ground_state": {"method": "r²SCAN+rVV10", "program": "dft", "energy_above_hull_meV_per_atom": 0, "magnetic_order": "none"}, "notes_on_the_results": {"notes": ["The optical frequencies at Γ are without the shift of the longitudinal modes, which takes none above the highest.", "The zone's boundary is listed only where a wave doubles the cell. The softest mode there has 67% of its kinetic energy on In and 24% on Br, and moves the atoms mostly along b."]}, "run_times": {"this_property": ["r²SCAN+rVV10 single point, 28 runs: from 10 s (6 atoms, 128 k-points) to 29 s (12 atoms, 64 k-points) on 4 vCPUs (AMD EPYC), summing to 9.5 min.", "r²SCAN+rVV10 single point, 36 runs (24 atoms, 32 k-points): 11 to 20 s each on 16 vCPUs, summing to 8.5 min.", "r²SCAN DFPT permittivity and Born charges with their ground state (6 atoms, 120 k-points, further k-points of its own for the field's response): 23 s on 4 vCPUs (AMD EPYC).", "phonopy, phonon spectrum and thermal properties from given force constants (6 atoms): 1 s on 4 vCPUs (AMD EPYC).", "phonopy, phonon density of states from given force constants (6 atoms): 1 s on 4 vCPUs (AMD EPYC).", "phonopy, phonon dispersion from given force constants (6 atoms): 1 s on 4 vCPUs (AMD EPYC).", "Together these used 2.9 vCPU-hours."]}}